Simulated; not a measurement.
{"title": "Cl* + H* → HCl(g), at an adatom and the nearest rest atom (Ge–Cl and Ge–H) on Si(111)-2×2 with adatoms", "sort": "recombinative desorption", "process": "epitaxy on Si from the vapour, or its doping, pretreatment or contamination", "equation": "Cl* + H* → HCl(g)", "surface": "Si(111)-2×2 with adatoms: one adatom over a second-layer atom (the T4 site) and one rest atom in each 2×2 unit, as a model of the clean face's larger reconstruction. It is clean but for the reacting site. The site is an adatom and the nearest rest atom (Ge and Ge), of which the first bears Cl and the second H. In the equation, * marks a group on the surface.", "series": [{"series": "recombinative desorption, as the face changes (reaction: Cl* + H* → HCl(g); crystal: Si; cover of the other sites: none; site's atoms: Ge and Ge)", "what_changes": "the face", "here": "(111)-2×2 with adatoms, at an adatom and the nearest rest atom (Ge–Cl and Ge–H)"}, {"series": "recombinative desorption, as the reaction changes (crystal: Si; face: (111)-2×2 with adatoms; cover of the other sites: none; site: an adatom and the nearest rest atom; site's atoms: Ge and Ge)", "what_changes": "the reaction", "here": "Cl* + H* → HCl(g), at an adatom and the nearest rest atom (Ge–Cl and Ge–H)"}, {"series": "recombinative desorption, as the site's atoms change (reaction: Cl* + H* → HCl(g); crystal: Si; face: (111)-2×2 with adatoms; cover of the other sites: none; site: an adatom and the nearest rest atom)", "what_changes": "the site's atoms", "here": "at an adatom and the nearest rest atom (Ge–Cl and Ge–H)"}], "method": {"slab": "The slab has 8 atomic layers, and was built at the bulk's r²SCAN+rVV10 lattice constants. Its lowest two layers are held, as is the underside's ending of H. The top's reconstruction and cover were chosen, and weren't tested against others. For this record DFT relaxed all but the 36 held atoms of the slab's 113 (Ge₂Si₉₇H₁₃Cl), in a periodic cell of 13.31 by 13.31 Å at 60° (1.54 nm²) that is 27.5 Å high.", "dft": "Plane-wave PAW DFT in our DFT code, with a cutoff of 510 eV (around which the plane waves fade out), a 2×2 mesh of k-points shifted from Γ by 0.5 and 0.5 of a step, Gaussian smearing of 0.02 eV and a dipole correction. Each gas is one molecule in a box, at the same cutoff. Structures were converged on r²SCAN+rVV10's own forces, to 0.03 eV/Å unless a doubt says otherwise, by our optimiser, in which a learned potential only chooses the next point. Each energy is then a single point with a search for lower electronic states, magnetic ones included. The values in HSE06-D3(BJ), rev-vdW-DF2 and RPBE are such single points on r²SCAN+rVV10's structures, and not those methods' own minima or saddles. RPBE has no dispersion term, so can put a state that dispersion binds, as it does a large adsorbed molecule, far too high.", "search": "Paths were searched with the potential PET-MAD (PET-MAD-S 1.6, learned from r²SCAN without spin), with D3(BJ) added. From 2 choices of reacting atoms it relaxed 95 poses with the bonds half made, tried to climb from 2 of them to saddles, and drove the bonds from 10 other starts, and found 12 paths, repeats included. One of the lowest paths was then tried in DFT. Each saddle has a negative curvature in DFT, and was followed down on both sides. A lower path, or another reaction altogether, may exist.", "zero_point_terms": "They are harmonic, from the vibrations of 13 atoms at and around the reacting bonds, with all the others held. Each is for r²SCAN+rVV10's own states, and needn't suit a method whose value is between others."}, "known_errors": ["This sort of step missed our check against measurements. Against 6 measured barriers to the desorption of H₂ from Si, Ge and diamond, and of HCl and HBr from Ge, with zero-point terms added and the lowest of our mechanisms for each, r²SCAN+rVV10 was off by 0.33 eV on average (15% of their mean size), and too high in 4. On the same structures the error was 0.34 eV (15%) in HSE06-D3(BJ), 0.43 eV (19%) in rev-vdW-DF2, 0.49 eV (21%) in RPBE. Of 8 differences over 0.3 eV between those cases, r²SCAN+rVV10 had the right sign in 8, and was off by 0.63 eV (39%) on average. Most of the references rest on desorption peaks with an assumed prefactor, and are uncertain by about 15%. The largest misses, on diamond, are each for one mechanism. ", "In 94 random steps of this kind, a second search with two to four times the tries found a path more than 0.1 eV lower, or one with no barrier, in 6, where barriers averaged 1.0 eV. Six slower ones hadn't ended, and neither search can find a mechanism that wasn't among its routes.", "On our structures, mostly of non-metals, VASP's single points repeated 133 of r²SCAN+rVV10's barriers to 0.008 eV on average (1% of their mean size), and 159 reaction energies to 0.012 eV (1%). A finer k-mesh moved such values by under 0.01 eV on average (under 1%), and by 0.17 eV at most.", "Energies are electronic ones, extrapolated to no smearing, with no zero-point, thermal or entropy terms and no spin–orbit coupling. They hold for this slab and coverage, and the slab's size wasn't varied for this case."], "reacting_bonds": {"site_and_mechanism": "the two groups join and leave", "bonds_to_form": ["Cl113–H112"], "bonds_to_break": ["Ge3–H112"], "bonds_free_to_break_or_stay": ["Ge110–Cl113", "Ge110–Si4"]}, "outcome": "One saddle was found on the path.", "values": [{"quantity": "barrier", "definition": "The energy of the saddle less that of the surface before the step. The path itself starts 0.25 eV above the latter, and no barrier between those two was calculated.", "eV": {"r²SCAN+rVV10": 1.73, "HSE06-D3(BJ)": 1.84, "rev-vdW-DF2": 1.69, "RPBE": 1.79}, "agreement": "The slab's 3 methods with dispersion span 0.15 eV, or 9% of r²SCAN+rVV10's value.", "zero_point_term_to_add_eV": {"r²SCAN+rVV10": -0.11}}, {"quantity": "reverse barrier", "definition": "The energy of the saddle less that of the path's end.", "eV": {"r²SCAN+rVV10": 0.07, "HSE06-D3(BJ)": 0.22, "rev-vdW-DF2": 0.05, "RPBE": 0.16}, "agreement": "The slab's 3 methods with dispersion span 0.17 eV.", "zero_point_term_to_add_eV": {"r²SCAN+rVV10": -0.06}}, {"quantity": "reaction energy", "definition": "The energy of the products apart less that of the surface before the step. It's negative where the step releases energy. The surface after is the lowest of 2 relaxed forms.", "eV": {"r²SCAN+rVV10": 1.65, "HSE06-D3(BJ)": 1.71, "rev-vdW-DF2": 1.37, "RPBE": 1.2}, "agreement": "The slab's 3 methods with dispersion agree on the sign, and span 0.34 eV, or 21% of r²SCAN+rVV10's value. RPBE, without dispersion, has the same sign as r²SCAN+rVV10.", "zero_point_term_to_add_eV": {"r²SCAN+rVV10": -0.07}}, {"quantity": "reaction energy before anything leaves", "definition": "The energy of the path's end less that of the surface before the step.", "eV": {"r²SCAN+rVV10": 1.65, "HSE06-D3(BJ)": 1.62, "rev-vdW-DF2": 1.63, "RPBE": 1.63}, "agreement": "The slab's 3 methods with dispersion agree on the sign, and span 0.03 eV, or 2% of r²SCAN+rVV10's value. RPBE, without dispersion, has the same sign as r²SCAN+rVV10.", "zero_point_term_to_add_eV": {"r²SCAN+rVV10": -0.05}}, {"quantity": "desorption energy of what leaves", "definition": "The energy of the products apart less that of the path's end. It includes the surface's relaxation afterwards, and no barrier to it was searched for.", "eV": {"r²SCAN+rVV10": -0.01, "HSE06-D3(BJ)": 0.09, "rev-vdW-DF2": -0.26, "RPBE": -0.43}, "agreement": "The slab's 3 methods with dispersion disagree on the sign, and span 0.35 eV.", "zero_point_term_to_add_eV": {"r²SCAN+rVV10": -0.03}}], "rate_constants": {"about": "log₁₀ of rates in s⁻¹ over one saddle at one site, by harmonic transition-state theory. Each takes its method's energies, and r²SCAN+rVV10's quantum vibrations of the atoms that the zero-point terms cover, with those under 50 cm⁻¹ raised to that. The spread is that of the methods with dispersion. It isn't the whole error, since tunnelling, other paths, anharmonic motion and the other atoms' entropy are left out. None is given where a barrier is too low for the theory, or from a molecule that the method binds by under 3kT. They haven't been checked against measurements, and aren't rates of growth or etching.", "tables": [{"of": "From the surface before the step over the saddle.", "rates": [{"celsius": 400, "log10_per_second": {"r²SCAN+rVV10": 0.9, "HSE06-D3(BJ)": 0.0, "rev-vdW-DF2": 1.2, "RPBE": 0.5}, "spread_in_decades": 1.2}, {"celsius": 600, "log10_per_second": {"r²SCAN+rVV10": 3.8, "HSE06-D3(BJ)": 3.1, "rev-vdW-DF2": 4.0, "RPBE": 3.4}, "spread_in_decades": 0.9}, {"celsius": 800, "log10_per_second": {"r²SCAN+rVV10": 5.6, "HSE06-D3(BJ)": 5.0, "rev-vdW-DF2": 5.8, "RPBE": 5.3}, "spread_in_decades": 0.8}, {"celsius": 1000, "log10_per_second": {"r²SCAN+rVV10": 6.8, "HSE06-D3(BJ)": 6.4, "rev-vdW-DF2": 7.0, "RPBE": 6.6}, "spread_in_decades": 0.6}]}]}, "notes": ["HSE06-D3(BJ)'s values are less sure, since the program warned of the saddle and the path's end (dispersion reference change, gap may close)."], "states": {"about": "All of these are r²SCAN+rVV10's, unless a key names another method. An atom's number is its place in the cell, and a bonded neighbour is any atom within about 1.3 times the sum of the covalent radii, which at a saddle can be a mere contact. Energies count from the surface before the step, with any arriving gas far away. An imaginary wavenumber is from DFT's curvature along a direction that the optimiser's model gave, so its size is a lower limit. Stiff vibrations are the harmonic ones above 1300 cm⁻¹, of the atoms around the reacting bonds alone. Bader's charges are left out where their basins were doubtful, and on a slab with covalent bonds between like atoms, where their signs can mislead. Löwdin's are on another scale, and are too positive by the electrons that their orbitals miss, as their mean shows. Atoms' moments are Hirshfeld's. A slab's gap and edges are those of the whole thin slab at its k-points, surface states and underside included, so they aren't the material's own. Those points omit Γ, so they can overstate even the slab's gap, and serve only to compare states. Where a molecule has no bound empty level, its LUMO is a state of its box. The dipole is the whole cell's, and is positive where its positive end is on top.", "in_order": [{"state": "the surface before the step", "is": "a minimum", "energy_eV": 0.0, "lengths_Å": {"Cl113–H112": 4.86, "Ge3–H112": 1.54, "Ge110–Cl113": 2.19, "Ge110–Si4": 2.55}, "stiff_vibrations_per_cm": [2069], "bonded_neighbours_Å": {"Ge3": "H112 1.54, Si15 2.37, Si14 2.37, Si17 2.37", "Si4": "Si16 2.37, Si13 2.41, Si18 2.41, Ge110 2.55", "Ge110": "Cl113 2.19, Si2 2.55, Si6 2.55, Si4 2.55, Si16 2.73", "H112": "Ge3 1.54", "Cl113": "Ge110 2.19"}, "loewdin_charges_e": {"Ge3": 0.03, "Si4": 0.05, "Ge110": 0.28, "H112": -0.01, "Cl113": -0.25, "mean of all atoms": 0.04}, "gap_eV": {"r²SCAN+rVV10": 0.73, "HSE06-D3(BJ)": 1.04}, "band_edges_from_the_vacuum_eV": {"r²SCAN+rVV10": {"highest_filled": -5.38, "lowest_empty": -4.65}, "HSE06-D3(BJ)": {"highest_filled": -5.52, "lowest_empty": -4.48}}, "dipole_e_Å": -0.45}, {"state": "the path's start", "is": "a minimum", "energy_eV": 0.25, "lengths_Å": {"Cl113–H112": 4.88, "Ge3–H112": 1.54, "Ge110–Cl113": 2.19, "Ge110–Si4": 2.55}}, {"state": "the saddle", "is": "a saddle", "energy_eV": 1.73, "lengths_Å": {"Cl113–H112": 1.52, "Ge3–H112": 1.86, "Ge110–Cl113": 2.85, "Ge110–Si4": 2.78}, "angles_deg": {"Ge3–H112–Cl113": 164, "Ge110–Cl113–H112": 98}, "imaginary_wavenumber_per_cm": 221, "bonded_neighbours_Å": {"Ge3": "H112 1.86, Si15 2.38, Si17 2.38, Si14 2.38", "Si4": "Si16 2.37, Si13 2.38, Si18 2.38, Ge110 2.78", "Ge110": "Si2 2.56, Si6 2.56, Si16 2.72, Si4 2.78", "H112": "Cl113 1.52, Ge3 1.86", "Cl113": "H112 1.52"}, "loewdin_charges_e": {"Ge3": -0.16, "Si4": -0.03, "Ge110": 0.14, "H112": 0.14, "Cl113": -0.28, "mean of all atoms": 0.04}, "moments_muB": {"cell": 0.0, "Si8": 0.55, "Si11": 0.55, "Si111": -0.21, "Si109": -0.2}, "gap_eV": {"r²SCAN+rVV10": 0.1, "HSE06-D3(BJ)": 0.14}, "dipole_e_Å": -0.42}, {"state": "the path's end", "is": "a minimum", "energy_eV": 1.65, "lengths_Å": {"Cl113–H112": 1.34, "Ge3–H112": 2.2, "Ge110–Cl113": 3.46, "Ge110–Si4": 2.64}, "stiff_vibrations_per_cm": [2063], "bonded_neighbours_Å": {"Ge3": "Si15 2.39, Si14 2.40, Si17 2.40", "Si4": "Si16 2.37, Si13 2.38, Si18 2.38, Ge110 2.64", "Ge110": "Si6 2.59, Si2 2.59, Si4 2.64, Si16 2.69", "H112": "Cl113 1.34", "Cl113": "H112 1.34"}, "loewdin_charges_e": {"Ge3": -0.23, "Si4": 0.0, "Ge110": 0.09, "H112": 0.2, "Cl113": -0.24, "mean of all atoms": 0.04}, "moments_muB": {"cell": 0.0, "Si8": 0.55, "Si11": 0.55, "Si111": -0.32, "Ge110": -0.2}, "gap_eV": {"r²SCAN+rVV10": 0.19, "HSE06-D3(BJ)": 0.43}, "dipole_e_Å": -0.41}, {"state": "the surface after the step", "is": "a minimum", "lengths_Å": {"Ge110–Si4": 2.56}, "bonded_neighbours_Å": {"Ge3": "Si15 2.42, Si14 2.42, Si17 2.42", "Si4": "Si16 2.38, Si13 2.39, Si18 2.39, Ge110 2.56", "Ge110": "Si16 2.49, Si4 2.56, Si2 2.57, Si6 2.57"}, "loewdin_charges_e": {"Ge3": -0.21, "Si4": 0.08, "Ge110": 0.08, "mean of all atoms": 0.04}, "gap_eV": {"r²SCAN+rVV10": 0.74, "HSE06-D3(BJ)": 1.05}, "band_edges_from_the_vacuum_eV": {"r²SCAN+rVV10": {"highest_filled": -5.09, "lowest_empty": -4.35}, "HSE06-D3(BJ)": {"highest_filled": -5.2, "lowest_empty": -4.15}}, "dipole_e_Å": -0.2}, {"state": "the leaving gas", "is": "a molecule of HCl", "lengths_Å": {"Cl113–H112": 1.28}, "stiff_vibrations_per_cm": [2970], "bonded_neighbours_Å": {"H112": "Cl113 1.28", "Cl113": "H112 1.28"}, "loewdin_charges_e": {"H112": 0.28, "Cl113": -0.19, "mean of all atoms": 0.05}, "homo_lumo_gap_eV": {"r²SCAN+rVV10": 7.77, "HSE06-D3(BJ)": 8.29}}]}, "structures": {"about": "Positions in Å of the reacting groups and the atoms that hold them, with the vacuum along +z. The slab is periodic in its plane, so two bonded atoms may be printed a cell apart. The minima and saddles are r²SCAN+rVV10's.", "the path's start": "Si2 8.97 0.16 17.65; Ge3 5.55 1.92 17.80; Si4 12.01 1.92 17.66; Si6 8.97 3.69 17.65; Si13 13.31 0.00 17.05; Si14 6.66 -0.02 17.04; Si15 3.31 1.92 17.03; Si16 9.98 1.92 16.44; Si17 6.66 3.86 17.04; Si18 13.31 3.85 17.05; Ge110 9.98 1.92 19.19; H112 5.54 1.92 19.33; Cl113 9.97 1.92 21.37", "the saddle": "Si2 8.90 0.13 17.64; Ge3 5.56 1.92 18.05; Si4 12.07 1.92 17.73; Si6 8.90 3.71 17.64; Si13 13.31 0.01 17.03; Si14 6.62 0.06 17.01; Si15 3.40 1.92 17.07; Si16 10.01 1.92 16.56; Si17 6.61 3.79 17.01; Si18 13.31 3.83 17.03; Ge110 9.75 1.92 19.26; H112 6.37 1.91 19.73; Cl113 7.38 1.90 20.86", "the path's end": "Si2 8.92 0.13 17.66; Ge3 5.55 1.93 18.17; Si4 12.06 1.93 17.68; Si6 8.91 3.71 17.66; Si13 13.30 0.01 17.02; Si14 6.62 0.10 17.05; Si15 3.43 1.95 17.06; Si16 9.99 1.93 16.54; Si17 6.60 3.77 17.05; Si18 13.33 3.85 17.03; Ge110 9.93 1.93 19.23; H112 6.41 2.04 20.19; Cl113 7.17 2.12 21.30"}, "run_times": ["relaxations with the learned potential PET-MAD and D3(BJ) (113 atoms): 37 s on 8 vCPUs (AMD EPYC).", "search for the step's paths with the learned potential PET-MAD and D3(BJ) (113 atoms): 776 s on 16 vCPUs (AMD EPYC).", "r²SCAN+rVV10 relaxation in our DFT code, with the learned potential PET-MAD choosing the steps, 3 runs (111 to 113 atoms): 69 to 228 s each on 16 vCPUs (AMD EPYC).", "r²SCAN+rVV10 single point in our DFT code, with a search for lower electronic states, 7 runs (111 to 113 atoms): 187 to 614 s each on 16 vCPUs (AMD EPYC).", "r²SCAN+rVV10 search for saddles and their ends in our DFT code, with the learned potential PET-MAD choosing the steps (113 atoms): 2,055 s on 16 vCPUs (AMD EPYC).", "r²SCAN+rVV10 relaxation of a molecule in our DFT code, with the learned potential PET-MAD choosing the steps (2 atoms): 21 s on 8 vCPUs (AMD EPYC).", "r²SCAN+rVV10 single point of a molecule in our DFT code, with a search for lower electronic states (2 atoms): 22 s on 8 vCPUs (AMD EPYC).", "rev-vdW-DF2 single point of a molecule in our DFT code, with a search for lower electronic states (2 atoms): 19 s on 8 vCPUs (AMD EPYC).", "RPBE single point of a molecule in our DFT code, with a search for lower electronic states (2 atoms): 7 s on 8 vCPUs (Intel Xeon).", "HSE06-D3(BJ) single point of a molecule in our DFT code, with a search for lower electronic states (2 atoms): 12 s on 8 vCPUs (Intel Xeon).", "rev-vdW-DF2 single point in our DFT code, with a search for lower electronic states (113 atoms): 145 s on 16 vCPUs (AMD EPYC).", "RPBE single point in our DFT code, with a search for lower electronic states (113 atoms): 99 s on 16 vCPUs (AMD EPYC).", "HSE06-D3(BJ) single point in our DFT code, with a search for lower electronic states (113 atoms): 23 s on one H200.", "rev-vdW-DF2 single points on 3 structures in our DFT code, with a search for lower electronic states (113 atoms): 850 s on 16 vCPUs (AMD EPYC).", "RPBE single points on 3 structures in our DFT code, with a search for lower electronic states (113 atoms): 602 s on 16 vCPUs (AMD EPYC).", "HSE06-D3(BJ) single points on 3 structures in our DFT code, with a search for lower electronic states (113 atoms): 77 s on one H200.", "r²SCAN+rVV10 force constants by finite differences in our DFT code, 4 runs (111 to 113 atoms): 902 to 6,856 s each on 16 vCPUs (AMD EPYC, Intel Xeon).", "r²SCAN+rVV10 force constants by finite differences in our DFT code (2 atoms): 38 s on 8 vCPUs (AMD EPYC)."]}